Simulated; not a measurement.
{"formula": "Sr2OIF", "space_group": "Cmme", "property": "band gap under pressure", "method": {"name": "r²SCAN+rVV10, from cells of slightly less and more volume with the shape and atoms relaxed, at 0 K", "program": "dft", "known_error": "In our tests of r²SCAN on nine mostly stiff crystals without moments, the gap's dE/d ln V was on average 1.0 eV from the measured one and its dE/dP 7 meV per GPa, though a soft crystal's error per GPa can be many times that."}, "notes": ["The slopes leave out spin–orbit coupling, which can change them.", "The remaining notes are on the crystal's structure and ground state.", "The gap in r²SCAN+rVV10 is typically 20 to 30% too narrow, by our tests."], "caution": "Some of these results are doubtful; see the notes after them.", "values": {"gap_slope_with_pressure_meV_per_GPa": 26.4, "gap_slope_with_log_volume_eV": -0.83, "least_direct_gap_slope_with_log_volume_eV": -0.86, "hydrostatic_bulk_modulus_GPa": 31.4}, "structure": {"cell": {"a": 6.032, "b": 13.343, "c": 6.017}, "sites": [["Sr", "8m", 0, 0.0839, 0.2283], ["O", "4a", 0.25, 0, 0], ["I", "4g", 0, 0.25, 0.744], ["F", "4b", 0.25, 0, 0.5]], "relaxed_in": "r²SCAN+rVV10", "starting_structure": "a calculated one, made by putting other elements into a structure from the Materials Project or the Crystallography Open Database and relaxing it with the learned potential PET-OMat"}, "ground_state": {"method": "r²SCAN+rVV10", "program": "dft", "energy_above_hull_meV_per_atom": 13, "band_gap_eV": 3.49, "band_gap_with_spin_orbit_eV": 3.49, "magnetic_order": "none"}, "notes_on_the_results": {"notes": ["With 2% less and more volume (steps of 0.02 in ln V), and the shape and atoms relaxed, the pressure changes by +0.66 and −0.60 GPa, which is a bulk modulus of 31.4 GPa. Each 1% of volume changes a by 0.21%, b by 0.55% and c by 0.24%.", "The r²SCAN+rVV10 gap changes by +19 meV when squeezed and by −14 meV when stretched, so dE/d ln V is −0.83 eV and dE/dP is 26.4 meV per GPa.", "The least direct gap changes by +19 meV when squeezed and by −15 meV when stretched, so its dE/d ln V is −0.86 eV and its dE/dP is 27.4 meV per GPa.", "A slope of under 1 eV in the volume is within the method's error, so even its sign is unsure."]}, "run_times": {"this_property": ["r²SCAN+rVV10 relaxation in a fixed cell, 6 runs (10 atoms, 144 k-points): from 7 s (2 steps) to 23 s (4 steps) on 16 vCPUs (Intel Xeon), summing to 84 s.", "r²SCAN+rVV10 single point with band energies, 3 runs (10 atoms, 36 k-points, bands at 36 k-points): 15 to 18 s each on 4 vCPUs (Intel Xeon), summing to 50 s.", "Together these used 26 vCPU-minutes."]}}